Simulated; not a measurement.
{"formula": "BaSr2CaPd", "space_group": "P4/mmm", "property": "Bader charges", "method": {"name": "r²SCAN, with Bader's analysis of the density", "program": "our DFT code", "known_error": "In our tests on over 100 crystals, our DFT code's and VASP's mean charges of an element differed by 0.01 e in the median, and by about 0.3 e at most, in perchlorates, where our DFT code's match a calculation with all the electrons."}, "notes": ["A Bader charge is not an oxidation state: in a salt it's usually smaller, and in an alloy it also counts how the atoms share the space.", "Our own script averages the atoms' charges, and gives any maximum of the density on a bond between two like atoms of a non-metal or metalloid to those atoms.", "Electrons between the atoms, as in an electride, count as an atom's unless the density has a maximum there.", "The remaining notes are on the crystal's structure and ground state.", "r²SCAN can give a metal moments that are too large, or that the real one lacks, and can choose the wrong order."], "values": {"mean_charges_e": {"Ba": 0.4, "Sr": 0.97, "Ca": 0.81, "Pd": -3.02}, "mean_basin_volumes_Å3": {"Ba": 53.9, "Sr": 31.7, "Ca": 31.1, "Pd": 69.2}, "electrons_outside_the_atoms_per_formula_unit": 0.14}, "structure": {"cell": {"a": 6.127, "c": 5.884}, "sites": [["Ba", "1a", 0, 0, 0], ["Sr", "2e", 0, 0.5, 0.5], ["Ca", "1c", 0.5, 0.5, 0], ["Pd", "1d", 0.5, 0.5, 0.5]], "relaxed_in": "r²SCAN", "starting_structure": "a calculated one from the Alexandria database"}, "ground_state": {"method": "r²SCAN", "program": "our DFT code", "energy_above_hull_meV_per_atom": 37, "magnetic_order": "ferromagnetic"}, "notes_on_the_results": {"notes": ["The density has maxima away from the nuclei, whose 0.14 electrons per formula unit belong to no atom."]}, "run_times": {"this_property": ["Our DFT code, r²SCAN single point with Bader charges, 2 runs (5 atoms, 384 k-points, spin-polarised): 66 to 71 s each on 4 vCPUs (AMD EPYC)."]}}